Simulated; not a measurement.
{"formula": "Na3Si17", "space_group": "Fd-3m", "property": "sound speeds, the Debye temperature, and rough estimates of the thermal conductivity", "method": {"name": "Christoffel's equation for sound, starting from the crystal as relaxed in vdW-DF3-opt2", "program": "VASP 6.6.1", "run_in": "vdW-DF3-opt2", "by_quantity": ["Debye temperature, longitudinal speed of sound, transverse speed of sound: vdW-DF3-opt2, from the elastic constants"], "in_general": "The elastic constants, from strained cells in the ground state's own method, give the speeds and the Debye temperature. Cahill's model gives the conductivity of a glass, and Slack's formula a rough one for the crystal, with no scattering calculated and the anharmonicity guessed from Poisson's ratio. In our test on 51 measured crystals, with r²SCAN's elastic constants, Slack's was typically off by a factor of 2.6, either way. The ground state's own program gives the stresses. Our own scripts fit the elastic constants to them, and apply the published formulas."}, "caution": "Some of these results are doubtful; see the notes after them.", "structure": {"origin_choice": 2, "cell": {"a": 14.745}, "sites": [["Na", "8a", 0.125, 0.125, 0.125], ["Na", "16d", 0.5, 0.5, 0.5], ["Si", "8b", 0.375, 0.375, 0.375], ["Si", "32e", 0.2821, 0.2821, 0.2821], ["Si", "96g", 0.0675, 0.0675, 0.8712]], "relaxed_in": "vdW-DF3-opt2", "starting_structure": "a measured one from the Crystallography Open Database"}, "values": {"longitudinal_sound_speed_of_a_polycrystal_in_km/s": 7.74, "shear_sound_speed_of_a_polycrystal_in_km/s": 4.44, "Debye_mean_of_the_sound_speeds_in_km/s": 4.93, "highest_sound_speed_in_any_direction_in_km/s": 7.75, "lowest_sound_speed_in_any_direction_in_km/s": 4.43, "acoustic_impedance_of_a_polycrystal_in_MRayl": 17.5, "Debye_temperature_from_the_elastic_constants_in_K": 541, "least_lattice_thermal_conductivity_at_300_K_by_Cahill's_model_in_W/(m_K)": 1.03, "lattice_thermal_conductivity_at_300_K_by_Slack's_formula_in_W/(m_K)": null}, "notes_on_the_results": {"notes": ["Sound, from the elastic constants by VASP's vdW-DF3-opt2: in a polycrystal 7.74 km/s lengthwise and 4.44 in shear, from a bulk modulus of 76.3 GPa, a shear modulus of 44.6 GPa and a density of 2.26 g/cm³. Its acoustic impedance is 17.5 MRayl.", "The three waves' speeds in km/s are 7.74, 4.45 and 4.45 along a. Over all directions they range from 4.43 to 7.75.", "Debye temperature: 541 K, from a mean speed of 4.93 km/s, which is over the single crystal's directions and weights the slowest waves most.", "Cahill's model gives 1.03 W/(m K) at 300 K for the conductivity that its lattice would have as a glass, which is roughly the least that it could have.", "In vdW-DF3-opt2 it is a metal, whose electrons carry and scatter heat, so Slack's estimate is left out.", "A strain moves atoms by up to 0.18 Å, so a constant may depend on the strain's size."]}, "run_times": {"this_calculation": ["The learned potential PET-OMat, finite-difference Hessian to precondition DFT's relaxation, 3 runs (40 atoms): 7 to 13 s each on 4 vCPUs (AMD EPYC), summing to 32 s.", "VASP, vdW-DF3-opt2 relaxation in a fixed cell for the elastic constants, 3 runs (40 atoms, 6×6×6 k-mesh): from 5.9 min (2 steps) to 40 min (7 steps) on 32 vCPUs (AMD EPYC), summing to 78 min.", "VASP, vdW-DF3-opt2 single point for the elastic constants (40 atoms, 6×6×6 k-mesh): 3.1 min on 32 vCPUs (AMD EPYC).", "Together these used 43 vCPU-hours."]}}